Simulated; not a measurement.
{"formula": "Rb3Ac2NpSe6", "space_group": "C2/m", "property": "relaxed structure and formation energy", "method": {"name": "r²SCAN+rVV10", "program": "dft", "known_error": "On compounds of Pa to Cm in our tests, with or without rVV10, it missed over 50 measured formation enthalpies by 0.07 to 0.08 eV per atom and 147 volumes by 2.2% on average."}, "notes": ["A learned potential took the relaxation's first steps, and DFT finished it. No distortion of lower symmetry was looked for, except any that an order of spins or orbitals brings, so the crystal may be unstable against one.", "The values with spin–orbit coupling rest on a further run, with no atom moved and the spins started along c. All the others leave it out. With Pa to Cm we haven't tested the coupling's effect on the formation energy against measurement, and it can differ much between functionals and between programs.", "The hull is built from a list of measured and predicted phases of these elements, in the same method. Most of those were relaxed by a learned potential and then loosely by DFT, which in a few left the potential's cell as it was.", "In our tests the cohesive energies of Th to Cm missed by up to 1 eV per atom.", "A label such as Rb1 counts that element's sites, in the structure's order.", "The formation energy is relative to bcc Rb, fcc Ac, α-Np and trigonal Se.", "Our list of phases has no other structure of this formula, so none was compared.", "A partly filled 5f shell has several states in r²SCAN, and a calculation can end in one that is up to 0.1 eV per atom above the lowest, with another gap and another ranking of the magnetic orders.", "The moments on neptunium are the spins alone, without the orbital moment, which opposes the spin and is usually as large or larger. The real moments on neptunium, and their order, may be quite different, or they may vanish.", "Actinium and neptunium have no stable isotopes, so this crystal is radioactive.", "With spin–orbit coupling a gap in r²SCAN+rVV10 is usually too narrow, so it needn't be nearer the real one than the gap without.", "r²SCAN+rVV10 can choose the wrong magnetic order, or give one to a crystal that really has none."], "caution": "Some of these results are doubtful; see the notes after them.", "values": {"formation_energy_eV_per_atom": -1.987, "energy_above_hull_meV_per_atom": 6, "cohesive_energy_eV_per_atom": 4.59, "band_gap_eV": 1.35, "gap_is_direct": false, "least_direct_gap_eV": 1.42, "density_g_per_cm3": 5.68, "volume_Å3_per_atom": 34.65, "magnetic_order": "ferromagnetic", "kind_of_order_is_decided_in_this_method": false, "net_moment_μB_per_formula_unit": 4.0, "formation_energy_with_spin_orbit_eV_per_atom": -1.967, "band_gap_with_spin_orbit_eV": 1.09, "dimensions_of_bonding": 3, "is_polar": false, "nearest_neighbours_Å": {"Np–Se": 2.99, "Ac–Se": 3.11, "Rb–Se": 3.44}, "neighbours": {"Rb1": "6 Se (4 at 3.44 and 2 at 3.55 Å) [RbSe₆ octahedron, angles 78 to 102°]", "Rb2": "6 Se (2 at 3.44, 2 at 3.46 and 2 at 3.53 Å) [RbSe₆ octahedron, angles 78 to 100°]", "Ac": "6 Se (4 at 3.11 and 2 at 3.12 Å) [AcSe₆ octahedron, angles 83 to 95°]", "Np": "6 Se at 2.99 Å [NpSe₆ octahedron]", "Se1": "1 Np at 2.99 Å, 2 Ac at 3.11 Å and 3 Rb (2 at 3.46 and 1 at 3.55 Å)", "Se2": "1 Np at 2.99 Å, 2 Ac at 3.11 and 3.12 Å and 3 Rb (2 at 3.44 and 1 at 3.53 Å)"}, "lowest_mixture_of_other_formulas": [{"formula": "RbAcSe2", "space_group": "R-3m", "share_of_atoms": 0.667, "formation_energy_eV_per_atom": -2.092, "structure_is_by_analogy": true}, {"formula": "RbNpSe2", "space_group": "R-3m", "share_of_atoms": 0.333, "formation_energy_eV_per_atom": -1.794, "structure_is_from": "Alexandria"}], "energy_above_that_mixture_meV_per_atom": 6}, "structure": {"cell": {"a": 7.795, "b": 13.493, "c": 8.321, "beta": 108.16}, "sites": [["Rb", "2a", 0, 0, 0], ["Rb", "4g", 0, 0.3315, 0], ["Ac", "4h", 0, 0.1662, 0.5], ["Np", "2d", 0, 0.5, 0.5], ["Se", "4i", 0.2484, 0, 0.7083], ["Se", "8j", 0.2301, 0.3396, 0.7078]], "relaxed_in": "r²SCAN+rVV10", "before_relaxation": {"source": "a calculated one from the Alexandria database", "space_group": "C2/m", "cell": {"a": 7.847, "b": 13.593, "c": 8.429, "beta": 108.1}, "sites": [["Rb", "2a", 0, 0, 0], ["Rb", "4g", 0, 0.332, 0], ["Ac", "4h", 0, 0.1665, 0.5], ["Np", "2d", 0, 0.5, 0.5], ["Se", "4i", 0.2483, 0, 0.7033], ["Se", "8j", 0.2277, 0.3401, 0.7033]]}}, "notes_on_the_results": {"notes": ["Through its 6 Se, Ac shares edges with 3 Ac and 3 Np. Through its 6 Se, Np shares edges with 6 Ac. That count leaves out Rb.", "The magnetic order is undecided, since the lowest states are too close to rank with confidence.", "The gap depends on the order: in r²SCAN+rVV10 and on the same k-points, another state, with opposed spins and no net moment, has a gap that is 0.11 eV wider.", "The band gap is indirect, from Γ to the zone-boundary point k = (0, 1, 0). Both edges of the gap belong to the majority spin. The least direct gap within one spin lies at the zone-boundary point k = (0.5, 0.5, −0.5). r²SCAN puts the filled 5f levels of neptunium too high and the empty ones too low, so the real gap may be much wider than r²SCAN's. Here k is in the reciprocal axes of the conventional cell."]}, "run_times": {"relaxation_and_ground_state": ["The learned potential PET-OMat, first guess at the structure, which DFT may not use (12 atoms): 7 s on 4 vCPUs (Intel Xeon).", "r²SCAN+rVV10 single point, 7 runs (12 atoms, spin-polarised): from 38 s (24 k-points, light settings) to 4.1 min (3×3×3 k-mesh) on 4 vCPUs, summing to 11 min.", "r²SCAN+rVV10 single point, 10 runs (spin-polarised): from 35 s (12 atoms, 48 k-points, light settings) to 8.2 min (24 atoms, 48 k-points) on 16 vCPUs (Intel Xeon), summing to 28 min.", "r²SCAN+rVV10 relaxation, 2 runs (spin-polarised): 3.8 min (12 atoms, 3×3×3 k-mesh, 6 steps) and 7.0 min (24 atoms, 18 k-points, 4 steps) on 16 vCPUs.", "r²SCAN+rVV10 single point with band energies, 3 runs (12 atoms, spin-polarised): from 59 s (3×3×3 k-mesh, bands at 11 k-points) to 4.2 min (96 k-points, bands at 80 k-points) on 16 vCPUs (Intel Xeon), summing to 8.2 min.", "r²SCAN+rVV10+SOC single point with band energies, 2 runs (12 atoms, 3×3×3 k-mesh): 5.2 min (bands at 11 k-points) and 6.2 min (with a search for the band edges over many further k-points) on 16 vCPUs.", "Together these used 16 vCPU-hours."]}}